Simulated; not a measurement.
{"formula": "AgIBr2", "space_group": "C2/m", "property": "refractive index and optical absorption", "method": {"name": "r²SCAN+rVV10 by independent particles, moved to HSE06's gap, without excitons, local fields, phonons or spin–orbit coupling", "program": "dft", "known_error": "In our tests on 54 crystals with direct gaps over 1.2 eV, it missed the refractive index measured below the gap by 3% on average, while Abbe numbers were about a quarter too high, and absorption near the edge was often only half the measured."}, "notes": ["Local fields, which are strong in a molecule or a molecular ion, would lower the index most along its bonds, and can halve the birefringence. If p, d or f levels of I form a band edge, spin–orbit coupling mixes them, which can brighten a weak or forbidden transition, though not one that parity forbids, and can shrink the spread between polarisations.", "The onsets share the error of HSE06's gap. In our tests on 80 compounds of Cu or Ag, HSE06 missed the measured gap by 0.35 eV on average, and was usually too narrow.", "Coordinates of k are in the reciprocal axes of the conventional cell."], "caution": "Some of these results are doubtful; see the notes after them.", "values": {"refractive_index_at_long_wavelengths": 2.49, "electronic_permittivity": 6.7, "refractive_index_at_589_nm": 2.93, "refractive_index_at_589_nm_by_polarisation": {"along b": 2.05, "at 28° from a": 2.13, "at 29° from c": 4.63}, "birefringence_at_long_wavelengths": 1.46, "birefringence_at_589_nm": 2.573, "abbe_number": null, "onset_of_direct_absorption_at_1_per_μm_eV": 1.66, "onset_above_band_gap_eV": 0.33, "onset_of_direct_absorption_at_10_per_μm_eV": 2.38, "direct_absorption_at_589_nm_per_μm": 3.5, "efficiency_of_an_ideal_solar_cell_0.5_μm_thick_by_direct_absorption_percent": 24.0}, "structure": {"cell": {"a": 7.364, "b": 4.147, "c": 7.941, "beta": 91.53}, "sites": [["Ag", "2a", 0, 0, 0], ["I", "2d", 0, 0.5, 0.5], ["Br", "4i", 0.3371, 0, 0.1863]], "relaxed_in": "r²SCAN+rVV10", "starting_structure": "a calculated one from the Alexandria database"}, "ground_state": {"method": "r²SCAN+rVV10", "program": "dft", "energy_above_hull_meV_per_atom": 21, "magnetic_order": "none"}, "notes_on_the_results": {"notes": ["Every transition is moved up by 0.69 eV, which makes the least direct gap 1.39 eV, as in HSE06. The band gap in HSE06 is 1.33 eV, and without phonons nothing is absorbed between the two.", "The transition across r²SCAN+rVV10's least direct gap, at a point near k = (0.07, 0, 0.47), is weak: its Kane energy 2|p|²/m is 0.01 eV, as a mean over polarisations. The first transition at that point whose mean Kane energy is 1 eV or more lies 2.07 eV higher.", "Some polarisation reaches 1 per μm at 1.44 eV, and at 1.98 eV all of them do, a spread of 0.54 eV. The first polarisation lies along b and the last at 21° from a, 90° apart.", "Up to 8 eV, the mean ε₂, smoothed by 0.1 eV, has peaks of 10 at 3.2 eV, 2.6 at 5.8 eV and 5.6 at 7.8 eV.", "Light of 589 nm lies above the direct gap, so the index there is the real part of a complex one, which we haven't tested and which can change fast with the wavelength. The mean index rises by 0.2683 from 656 to 486 nm, for an Abbe number of 7.2, which doesn't count, since the crystal absorbs at or near those wavelengths.", "The mean indices, the absorption, its onsets and the efficiency are from n and k averaged over the three principal polarisations, whose permittivities are the eigenvalues of the complex tensor. The electronic permittivity is the mean of those eigenvalues in the static limit, and so needn't be the mean index squared. At 589 nm the three polarisations have indices of 2.05, 2.13 and 4.62, and coefficients 4πk/λ of 2.3, 1.4 and 6.6 per μm. The onsets that are given for single polarisations are for linear ones, which needn't be these. Where the polarisations differ much, a real film or powder can be far from their mean, depending on its grains' size and orientation.", "Sunlight (AM1.5G) offers 35.2 mA/cm² above the band gap of 1.33 eV, of which a film 500 nm thick on a mirror, with no reflection at its front, absorbs 25.4 by direct transitions. With only the radiative loss of a perfect absorber with that gap, a film's efficiency would be 24.0%.", "The remaining notes are on the crystal's structure and ground state.", "At its size, the gap in r²SCAN+rVV10 is typically 20 to 40% too narrow, by our tests, and can be under half the real one."]}, "run_times": {"this_property": ["HSE06 single point with band energies (4 atoms, 144 k-points, bands at 5 k-points): 11 s on 16 vCPUs (AMD EPYC).", "r²SCAN+rVV10 single point with independent-particle optics (4 atoms, 288 k-points, 144-point k-mesh for the optics, 47 bands, k·p interpolation between the k-points): 58 s on 4 vCPUs (Intel Xeon).", "r²SCAN+rVV10 single point with independent-particle optics (4 atoms, 288 k-points, 1 k-point for the optics, 8 empty bands): 32 s on 4 vCPUs (Intel Xeon).", "Together these used 8.9 vCPU-minutes."]}}